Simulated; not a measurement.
{"formula": "In4VCl6", "space_group": "P4/mnc", "property": "Bader charges", "method": {"name": "r²SCAN+U+rVV10 (U = 1 eV on V), with Bader's analysis of the density", "program": "our DFT code", "known_error": "In our tests on over 100 crystals, our DFT code's and VASP's mean charges of an element differed by 0.01 e in the median, and by about 0.3 e at most, in perchlorates, where our DFT code's match a calculation with all the electrons."}, "notes": ["A Bader charge is not an oxidation state: in a salt it's usually smaller, and in an alloy it also counts how the atoms share the space.", "Our own script averages the atoms' charges, and gives any maximum of the density on a bond between two like atoms of a non-metal or metalloid to those atoms.", "The remaining notes are on the crystal's structure and ground state.", "In our tests on five chlorides and bromides, the gap in r²SCAN with a U was up to 1.5 eV too narrow.", "r²SCAN+U+rVV10 can choose the wrong magnetic order, or give one to a crystal that really has none."], "values": {"mean_charges_e": {"In": 0.77, "V": 1.44, "Cl": -0.76}, "mean_basin_volumes_Å3": {"In": 27.6, "V": 11.2, "Cl": 29.0}}, "structure": {"cell": {"a": 8.114, "c": 8.979}, "sites": [["In", "8g", 0.146, 0.646, 0.25], ["V", "2a", 0, 0, 0], ["Cl", "4e", 0, 0, 0.2775], ["Cl", "8h", 0.1453, 0.2747, 0]], "relaxed_in": "r²SCAN+U+rVV10 (U = 1 eV on V)", "starting_structure": "a calculated one from the Alexandria database"}, "ground_state": {"method": "r²SCAN+U+rVV10", "program": "our DFT code", "energy_above_hull_meV_per_atom": 13, "magnetic_order": "antiferromagnetic"}, "notes_on_the_results": {"notes": ["The remaining notes are on the crystal's structure and ground state.", "The spins lie 7.3 Å or more apart and hardly couple, so they would be paramagnetic at all but the lowest temperatures."]}, "run_times": {"this_property": ["Our DFT code, r²SCAN+U+rVV10 single point with Bader charges (22 atoms, 5×5×5 k-mesh, spin-polarised): 73 s on 16 vCPUs (Intel Xeon)."]}}